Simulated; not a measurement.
{"formula": "Ba6Ag5In", "space_group": "Immm", "property": "orbital make-up of the electronic states", "method": {"name": "r²SCAN, with Löwdin's projections of the states", "program": "our DFT code", "known_error": "In our tests on 61 crystals, our DFT code and VASP agreed within 0.05 eV on a centre and 1 point on a share nine times in ten, but another choice of orbitals often changes a share by 10 to 60% of itself, and typically moves a centre by 0.1 eV, or by 0.3 for an early metal's d and 0.7 for a metal's p."}, "notes": ["Our DFT code projects the states on free atoms' orbitals, made orthogonal by Löwdin's method, and our own script averages over energy, so counts and shares are approximate.", "A shell's centre is the mean energy of the middle 80% of its filled states, over all its element's atoms, and its marks are the means around their 10% and 90% points. Its count includes its share of the bonds, so a formally empty shell has one too.", "Energies are from the Fermi level, and states are counted down to −12 eV, or −17 for Ba 5p, In 5s and In 5p. A shell may have gaps between its marks, so its centre is a mean and needn't be a level. Weight in a distant band can pull a mark far out, and the centre too.", "Densities of states are of both spins, and are converged to about 5%, except beside narrow peaks and in dips. Those at the Fermi level are averaged over about 0.1 eV, so beside a steep edge they take in its tail.", "The rest of the states lies in shells that aren't named, such as most elements' outer s, or in no orbital, as between the atoms. Most metals' empty p shells aren't projected on, so their neighbours' counts and shares take in part of that weight.", "The empty d shell of Ba is projected on for the shares, and not for the counts.", "The d shell of Ba is wide enough to take in part of the neighbours' states, so its weight at the Fermi level can be too high.", "These states are calculated without spin–orbit coupling, which would split Ba 5p and In 5p."], "values": {"filled_shells": {"Ba 5p": {"electrons_per_atom": 6.0, "centre_eV": -14.31, "lower_mark_eV": -14.6, "upper_mark_eV": -14.0}, "Ag 4d": {"electrons_per_atom": 9.9, "centre_eV": -4.79, "lower_mark_eV": -5.0, "upper_mark_eV": -4.6}, "In 5s": {"electrons_per_atom": 1.7, "centre_eV": -4.99, "lower_mark_eV": -5.4, "upper_mark_eV": -3.2}, "In 5p": {"electrons_per_atom": 3.2, "centre_eV": -0.84, "lower_mark_eV": -4.6, "upper_mark_eV": -0.2}}, "states_at_the_fermi_level_per_eV_per_atom": 0.85, "mean_states_per_eV_per_atom_in_ranges_from_the_fermi_level": {"−1.5 to 0 eV": 0.44, "−0.3 to 0 eV": 0.75, "0 to 0.3 eV": 0.84, "0 to 1.5 eV": 0.88}, "shares_at_the_fermi_level_percent": {"Ba 5d": 61, "In 5p": 10, "Ag 4d": 2, "the rest": 27}, "states_at_the_fermi_level_per_eV_per_atom_of_its_element": {"Ba 5d": 1.04, "Ag 4d": 0.036, "In 5s": 0.03, "In 5p": 1.06}}, "structure": {"cell": {"a": 5.794, "b": 8.29, "c": 17.437}, "sites": [["Ba", "4g", 0, 0.2436, 0], ["Ba", "8l", 0, 0.2509, 0.332], ["Ag", "2b", 0, 0.5, 0.5], ["Ag", "4i", 0, 0, 0.1672], ["Ag", "4j", 0.5, 0, 0.34], ["In", "2c", 0.5, 0.5, 0]], "relaxed_in": "r²SCAN", "starting_structure": "a calculated one from the Alexandria database"}, "ground_state": {"method": "r²SCAN", "program": "our DFT code", "energy_above_hull_meV_per_atom": 43, "magnetic_order": "none"}, "notes_on_the_results": {"notes": ["Within 1.5 eV of the Fermi level the density of states, per eV and atom and averaged over about 0.1 eV, is highest (1.44) at +1.25 eV. It stays above half of that from +0.88 to +1.43 eV. Within 1.5 eV of the Fermi level it is lowest (0.072) at the lower end of that range."]}, "run_times": {"this_property": ["Our DFT code, r²SCAN single point with density of states, 2 runs (12 atoms, 7×7×7 k-mesh, 12×12×12 k-mesh for the density of states): 57 to 58 s each on 16 vCPUs (AMD EPYC).", "Of these, the runs added for the analysis of the shells (methods run: r²SCAN) used 15 vCPU-minutes.", "Of these, the runs added for the analysis of the Fermi level (methods run: r²SCAN) used 15 vCPU-minutes.", "A calculation may also rest on runs that weren't added for it."]}}